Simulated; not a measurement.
{"formula": "Ca4MgTe5", "space_group": "R-3m", "property": "surface energy and band edges", "of": {"face": "(1 0 -1 10)", "termination": "Ca4MgTe5, with Ca4MgTe5 at 3.13 Å beneath it as cut"}, "method": {"name": "r²SCAN+rVV10 on a slab, with HSE06 for the band edges that are marked so", "program": "dft", "known_error": "In our tests on ten faces, ionisation energies were on average 0.4 eV off in HSE06 and 0.8 in r²SCAN, and up to 1.1 and 1.7 too low (MgO), and seven faces' affinities 0.3 and 0.4 eV off on average, and up to 0.9 and 1.2; the surface energy is untested."}, "notes": ["The cut breaks 8.2 Ca–Te (3.16 to 3.17 Å) and 2.0 Mg–Te (3.03 Å) bonds per nm², for the two new faces together.", "The slab is bare and stoichiometric. A learned potential (PET-OMat) chose its cut and starting positions, from which r²SCAN+rVV10 relaxed it, with its middle held. A reconstruction may have been missed.", "The remaining notes are on the crystal's structure and ground state.", "The gap in r²SCAN+rVV10 is typically 20 to 30% too narrow, by our tests.", "With spin–orbit coupling a gap in r²SCAN+rVV10 is usually too narrow, so it needn't be nearer the real one than the gap without."], "structure": {"cell": {"a": 4.426, "c": 54.367}, "sites": [["Ca", "6c", 0, 0, 0.2008], ["Ca", "6c", 0, 0, 0.3978], ["Mg", "3a", 0, 0, 0], ["Te", "3b", 0, 0, 0.5], ["Te", "6c", 0, 0, 0.0985], ["Te", "6c", 0, 0, 0.3036]], "relaxed_in": "r²SCAN+rVV10", "starting_structure": "a calculated one from the Alexandria database", "slab": {"atoms": 60, "thickness_A": 18.8, "surface_cell": {"a": 4.43, "b": 22.17, "gamma": 90.0}}}, "values": {"surface_energy_J_per_m2": 0.44, "ionisation_energy_eV": 4.72, "electron_affinity_eV": 2.81, "ionisation_energy_hse06_eV": 4.89, "electron_affinity_hse06_eV": 2.59, "gap_at_face_eV": 1.91, "tensile_surface_stress_averaged_over_directions_N_per_m": 0.8, "outer_atoms_move_out_from_slab_middle_A": {"Te": {"least": 0.02, "greatest": 0.13}, "Ca": -0.08, "Mg": -0.3}}, "ground_state": {"method": "r²SCAN+rVV10", "program": "dft", "energy_above_hull_meV_per_atom": 18, "magnetic_order": "none"}, "notes_on_the_results": {"notes": ["The values leave out spin–orbit coupling, which takes the crystal's gap from 1.91 to 1.65 eV, and can move both band edges."]}, "run_times": {"this_property": ["The learned potential PET-OMat, first guess at the structure, which DFT may not use (10 atoms): 16 s on 4 vCPUs (AMD EPYC).", "The learned potential PET-OMat, screening and relaxations of candidate slabs, 3 runs (at most 128 atoms): from 23 s (1 face) to 5.5 min (14 faces) on 16 vCPUs, summing to 7.0 min.", "r²SCAN+rVV10 relaxation in a fixed cell, 6 runs (cell with vacuum): from 11 s (20 atoms, 12 k-points, 5 steps) to 36 s (60 atoms, 4 k-points, 5 steps) on 16 vCPUs, summing to 2.5 min.", "r²SCAN+rVV10 single point, 8 runs: from 11 s (20 atoms, 15 k-points, cell with vacuum) to 43 s (30 atoms, 10 k-points, cell with vacuum) on 16 vCPUs, summing to 3.1 min.", "r²SCAN+rVV10 single point, 4 runs: from 11 s (10 atoms, 40 k-points) to 59 s (30 atoms, 3 k-points, cell with vacuum) on 4 vCPUs (Intel Xeon), summing to 2.2 min.", "r²SCAN+rVV10 single point with band energies, 3 runs (cell with vacuum): from 68 s (40 atoms, 15 k-points, bands at 26 k-points) to 90 s (60 atoms, 5 k-points, bands at 15 k-points) on 16 vCPUs, summing to 4.1 min.", "r²SCAN+rVV10 single point with band energies (10 atoms, 25 k-points, bands at 1 k-point): 11 s on 4 vCPUs (Intel Xeon).", "HSE06 single point with band energies (10 atoms, 25 k-points, bands at 1 k-point): 8 s on 16 vCPUs (AMD EPYC).", "HSE06 single point, 3 runs (cell with vacuum): from 50 s (30 atoms, 3 k-points) to 55 s (40 atoms, 3 k-points) on 16 vCPUs, summing to 2.6 min.", "Together these used 5.4 vCPU-hours.", "These runs were for 3 cuts of its faces together."]}}